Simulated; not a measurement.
{"reaction": "[La(H₂O)₉]³⁺ + H₃SiO₄⁻ ⇌ [La(H₃SiO₄)(H₂O)₇]²⁺ + 2 H₂O", "what": "Binding of H₃SiO₄⁻, to give La(III) with 1 × silicate, at a net charge of +2", "ligand": {"name": "silicate", "as_a_neutral_molecule": "H₄SiO₄", "SMILES_without_its_movable_protons,_and_with_its_donors_numbered": "[O-:1][Si]([O-:2])([O-:3])[O-:4]"}, "about": "An equilibrium in water at 25 °C and infinite dilution, of the sort that decides what wet etches, cleans and polishes dissolve and keep in solution. A complex here has one central atom, and is given in its lowest form found, with whatever number of bound waters that has. Ions and ligands are crossed to fill series, so many of these species would really precipitate, polymerise or react further, or form too slowly to be seen, and none of that is considered.", "series": ["Binding of H₃SiO₄⁻, to give M(III) with 1 × silicate, at a net charge of +2", "Binding of L, with a charge of −1, to give La(III) with 1 × L, at a net charge of +2", "Binding of H₃SiO₄⁻, to give La(III) with n × silicate, at a net charge of +3 − n"], "method": {"solvent": "There are two models of the water, both inside a continuum. The fuller one gives each solute 12 explicit outer waters, beyond any that are bound to its centre. The other has no outer waters. The continuum has no hydrogen bonds, and hydrates small or highly charged ions too weakly, so without outer waters a reaction that neutralises charge is often too favourable by many powers of ten.", "structures": "The learned potential OrbMol-v2, with a cheap continuum and corrections from DFT, searched the number of bound waters, the donors, the protons' places, the shape and the conformation. The lowest forms were then relaxed in B3LYP-D4 by PySCF, in C-PCM water with SMD's radii, with def2-SVP on H to F, def2-TZVP on heavier atoms (less the main groups' f functions), and diffuse functions on N, chalcogens and halogens. They were ranked by their free energy in ωB97M-V, the main method, less 8 kJ/mol for each bound water, which is our estimate of its gain from outer waters. The lowest was given outer waters, as were any close second and any likely form with one or two more bound waters, which may last only among outer ones. The lowest of those was then taken, by that method and the potential's vibrations, or by DFT's own where those were in doubt. It's used in every method. The model with no outer waters uses the form from which that cluster was begun, which needn't be its own lowest. Except under its clusters, a species is described below as it is with no outer waters.", "outer_waters": "The learned potential searched about 250 arrangements of the outer waters on that form, and B3LYP-D4 relaxed the whole of the likeliest cluster in which the solute keeps its protons and ligands. Its vibrations are from one-sided differences of DFT's forces, less the potential's estimate of their anharmonic error. A solute X has the chemical potential of X(H₂O)₁₂, less that of (H₂O)₁₂ at a twelfth of the liquid's concentration. One minimum so stands for the liquid's many arrangements. Bound waters may come off as it relaxes, which leaves more than 12 outer ones, and those further ones are subtracted at water's own chemical potential. The solute's conformation isn't searched again among the waters, so it may keep an inner hydrogen bond that they would really open. A free ligand, or an ion with only water's ligands, usually has the mean of two or three independent searches. Any CCSD(T) value with outer waters is ωB97M-V's, plus what CCSD(T) changes in the reaction without them, in which each proton is for this counted as H₃O⁺ less H₂O. There is none if a species has another form among the waters.", "free_energies": "All methods share the terms for nuclear motion: a rigid rotor with B3LYP-D4's unscaled harmonic vibrations, from differences of its forces, with Grimme's free-rotor entropy for modes under about 100 cm⁻¹. Small imaginary wavenumbers, which waters' nearly free turns often give, count as real. The terms include the spin's multiplicity and the symmetry number, which for a complex and its clusters is that of its donors on the nearest ideal polyhedron, halved if it's chiral and its ligand isn't. A linear complex has the whole molecule's, if that is larger. Other forms, conformers and orbital degeneracy aren't counted. Solutes are at 1 mol/L, and water is the pure liquid.", "stand_ins": "So it searched again, with a closed-shell element standing in for the centre, for the forms and outer waters of [La(H₂O)₉]³⁺, and for the forms and outer waters of [La(H₃SiO₄)(H₂O)₇]²⁺. DFT relaxed both results with the real element, and the second was taken if it was clearly lower or a new form.", "energies": "Final energies are single points by PySCF, in the def2-TZVPD basis with density fitting, in SMD's continuum of water at 25 °C, with SMD18's radii for Br and I and at least 2 Å for each metal. Elements past Kr have def2's scalar-relativistic core potentials, and there is no other relativity, no spin–orbit coupling and no counterpoise correction. The second continuum is C-PCM, with 1.2 times the van der Waals radii (1.32 Å for H, and at least 2.4 Å for metals) and no surface tensions. The values in a vacuum are on the same structures. There most ions with two or more negative charges don't bind their last electrons, which only the basis holds in.", "water": "With outer waters, a water molecule's chemical potential is the step from (H₂O)₁₂ to (H₂O)₁₃, by the means of about 16 searches of each. Without them, it's that of one molecule in the continuum, at 55.34 mol/L.", "properties": "Charges, spins and Wiberg's bond orders are of ωB97M-V's orbitals in SMD, in intrinsic atomic orbitals that are built on the free atoms' Hartree–Fock orbitals. The frontier levels are that calculation's too, where the lowest empty one is often a diffuse state, and the dipole is about the centre of mass.", "tests": "Of 464 species that were searched again with twice the starts, 13 came out over 14 kJ/mol lower with outer waters, which is 2.5 powers of ten in a constant, and 13 as much higher. The largest fall was 25 kJ/mol. Of 925 searches of outer waters on ions that had several, 1 ended over 25 kJ/mol above their middle one, or the lower of two. Such a stray is left out, but wouldn't be noticed in a complex with a ligand, which nearly always has only one. In 189 reactions with no outer waters, ωB97M-V/def2-QZVPPD was 2.9 kJ/mol from the main method on average (4.2% of their free energies' mean size). In 189 reactions with no outer waters, ωB97M-V by Psi4 was 0.9 kJ/mol from the main method on average (1.3% of their free energies' mean size).", "runs": "The runs below include those on rival forms, whose warnings needn't apply to the forms that are used."}, "results": [{"model": "with 12 outer waters", "equation": "[La(H₂O)₉]³⁺ + H₃SiO₄⁻ ⇌ [La(H₃SiO₄)(H₂O)₇]²⁺ + 2 H₂O", "known_error": "Against 553 binding constants that were measured, or follow from measured constants, ωB97M-V's values with 12 outer waters were 2.5 powers of ten off on average (50% of their mean size), with a mean error of +1.8. The other methods' average misses were: PBE0-D3(BJ) 3.3, r²SCAN-D4 2.9, CCSD(T) 2.5 (on 131). Between like-charged cases that differ only in the ion or the ligand, the 2741 changes were off by 67% of their measured mean size, and 92% of the 1754 of a power of ten or more had the right sign. Within one oxidation state, the 2708 changes were off by 67% of their measured mean size, and 92% of the 1736 of a power of ten or more had the right sign. The check of ωB97M-V, whose marks were 2 powers of ten, 50% and 85%, was missed. For the 270 with a ligand that we class, like this one, as binding by one donor, the mean error was +0.3, with a standard deviation of 1.9. For the 51 with this case's charges, the mean error was +0.3, with a standard deviation of 2.1. For the 10 with this ion, the mean error was +0.7, with a standard deviation of 3.6. For the 5 with this ligand, the mean error was −0.6, with a standard deviation of 1.7.", "scatter": "Independent searches of one solute's outer waters scatter by about 6 kJ/mol, which here is a standard deviation of about 1.4 in the value.", "log₁₀ K of binding": {"ωB97M-V": 1.9, "PBE0-D3(BJ)": 3.9, "r²SCAN-D4": 1.5}, "agreement": "The 3 methods agree in sign, and span 2.4, or 126% of ωB97M-V's value. They share the structures and the model of the water, whose errors aren't in that spread."}, {"model": "with no outer waters", "equation": "[La(H₂O)₉]³⁺ + H₃SiO₄⁻ ⇌ [La(H₃SiO₄)(H₂O)₇]²⁺ + 2 H₂O", "known_error": "Against 553 binding constants that were measured, or follow from measured constants, ωB97M-V's values with no outer waters were 9.3 powers of ten off on average (185% of their mean size), with a mean error of +9.3. The other methods' average misses were: PBE0-D3(BJ) 10.0, r²SCAN-D4 10.1, LC-ωPBE-D3(BJ) 10.4, CCSD(T) 9.1 (on 188). Between like-charged cases that differ only in the ion or the ligand, the 2741 changes were off by 121% of their measured mean size, and 93% of the 1754 of a power of ten or more had the right sign. Within one oxidation state, the 2708 changes were off by 120% of their measured mean size, and 93% of the 1736 of a power of ten or more had the right sign. The check of ωB97M-V, whose marks were 2 powers of ten, 50% and 85%, was missed. For the 270 with a ligand that we class, like this one, as binding by one donor, the mean error was +6.9, with a standard deviation of 5.1. For the 51 with this case's charges, the mean error was +10.5, with a standard deviation of 5.4. For the 10 with this ion, the mean error was +6.9, with a standard deviation of 5.5. For the 5 with this ligand, the mean error was +8.7, with a standard deviation of 4.0.", "log₁₀ K of binding": {"ωB97M-V": 8.6, "PBE0-D3(BJ)": 10.2, "r²SCAN-D4": 9.0, "LC-ωPBE-D3(BJ)": 9.7}, "agreement": "The 4 methods agree in sign, and span 1.6, or 19% of ωB97M-V's value. They share the structures and the model of the water, whose errors aren't in that spread.", "in_another_continuum": {"ωB97M-V in C-PCM": 15.6}}], "free_energy's_parts_kJ_per_mol": {"ωB97M-V energy in a vacuum": -1168.9, "ωB97M-V SMD solvation": 1118.3, "B3LYP-D4 nuclear motion, with spin and symmetry": 1.3, "total with no outer waters": -49.3, "ωB97M-V change to the model with outer waters": 38.6, "total with 12 outer waters": -10.7}, "species": [{"species": "[La(H₂O)₉]³⁺", "spin": "singlet", "coordination_number": 9, "shape": "tricapped trigonal prismatic", "bonds_to_the_centre": [{"donor": "H₂O", "B3LYP-D4_lengths_Å": [2.641, 2.646, 2.65, 2.651, 2.655, 2.655, 2.656, 2.662, 2.664], "ωB97M-V_bond_orders": [0.26, 0.25, 0.25, 0.25, 0.25, 0.25, 0.24, 0.24, 0.24]}], "ωB97M-V_charges_e": {"La": 1.75, "H₂O, on average": 0.14}, "most_positive_proton": {"on": "O", "ωB97M-V_charge_e": 0.426, "B3LYP-D4_bond_length_Å": 0.97}, "ωB97M-V_levels_eV": {"highest filled": -12.187, "lowest empty": 0.184}, "ωB97M-V_dipole_D": 1.79, "ωB97M-V_SMD_solvation_energy_kJ_per_mol": -1807.2, "B3LYP-D4_zero_point_energy_kJ_per_mol": 554.2, "symmetry_number": 6, "searched": {"relaxations by the learned potential": 528, "constitutions ranked by DFT": 21, "forms that DFT began to relax": 13}, "other_forms": [{"form": "[La(H₂O)₈]³⁺", "spin": "singlet", "shape": "square antiprismatic", "donors": {"H₂O": 8}, "free_energy_above_it_with_no_outer_waters_kJ_per_mol": {"ωB97M-V": 7.3, "PBE0-D3(BJ)": 3.0, "r²SCAN-D4": 10.3, "LC-ωPBE-D3(BJ)": 1.9}}, {"form": "[La(H₂O)₁₀]³⁺", "spin": "singlet", "shape": "bicapped square antiprismatic", "donors": {"H₂O": 10}, "free_energy_above_it_with_no_outer_waters_kJ_per_mol": {"ωB97M-V": 26.3, "PBE0-D3(BJ)": 30.6, "r²SCAN-D4": 25.0, "LC-ωPBE-D3(BJ)": 33.5}}], "forms_compared_with_outer_waters": {"about": "Each is from its own search, and as DFT left it. Their free energies are by ωB97M-V and the learned potential's vibrations, and are unsure by about 10 kJ/mol. ", "forms": [{"form": "[La(H₂O)₉]³⁺", "spin": "singlet", "shape": "capped square antiprismatic", "donors": {"H₂O": 9}, "free_energy_kJ_per_mol": 0}, {"form": "[La(H₂O)₈]³⁺", "spin": "singlet", "shape": "dodecahedral", "donors": {"H₂O": 8}, "free_energy_kJ_per_mol": 6}]}, "its_clusters_with_outer_waters": [{"hydrogen_bonds_given_to_the_outer_waters": 17, "hydrogen_bonds_taken_from_them": 7, "ωB97M-V_charge_on_them_e": 0.63, "B3LYP-D4_bonds_to_the_centre_Å": {"H₂O": [2.608, 2.65, 2.668, 2.682, 2.689, 2.706, 2.726, 2.734, 2.77]}, "ωB97M-V_chemical_potential_less_that_with_no_outer_waters_kJ_per_mol": 7.0}, {"hydrogen_bonds_given_to_the_outer_waters": 17, "hydrogen_bonds_taken_from_them": 4, "ωB97M-V_charge_on_them_e": 0.75, "B3LYP-D4_bonds_to_the_centre_Å": {"H₂O": [2.608, 2.616, 2.645, 2.663, 2.668, 2.675, 2.704, 2.715, 2.719]}, "ωB97M-V_chemical_potential_less_that_with_no_outer_waters_kJ_per_mol": -7.0}]}, {"species": "H₃SiO₄⁻", "spin": "singlet", "the_ligands'_movable_protons_are_on": {"O": 3}, "most_positive_proton": {"on": "O", "ωB97M-V_charge_e": 0.409, "B3LYP-D4_bond_length_Å": 0.968}, "ωB97M-V_most_negative_donor's_charge_e": -1.24, "ωB97M-V_levels_eV": {"highest filled": -9.673, "lowest empty": 0.75}, "ωB97M-V_dipole_D": 2.56, "ωB97M-V_SMD_solvation_energy_kJ_per_mol": -328.1, "B3LYP-D4_zero_point_energy_kJ_per_mol": 118.1, "symmetry_number": 3, "searched": {"relaxations by the learned potential": 176, "constitutions ranked by DFT": 1, "forms that DFT began to relax": 5}, "its_clusters_with_outer_waters": [{"hydrogen_bonds_given_to_the_outer_waters": 3, "hydrogen_bonds_taken_from_them": 6, "ωB97M-V_charge_on_them_e": -0.26, "ωB97M-V_chemical_potential_less_that_with_no_outer_waters_kJ_per_mol": -28.3}, {"hydrogen_bonds_given_to_the_outer_waters": 3, "hydrogen_bonds_taken_from_them": 6, "ωB97M-V_charge_on_them_e": -0.26, "ωB97M-V_chemical_potential_less_that_with_no_outer_waters_kJ_per_mol": -24.0}, {"hydrogen_bonds_given_to_the_outer_waters": 3, "hydrogen_bonds_taken_from_them": 6, "ωB97M-V_charge_on_them_e": -0.25, "ωB97M-V_chemical_potential_less_that_with_no_outer_waters_kJ_per_mol": -29.5}]}, {"species": "[La(H₃SiO₄)(H₂O)₇]²⁺", "spin": "singlet", "coordination_number": 8, "shape": "square antiprismatic", "bonds_to_the_centre": [{"donor": "O of H₃SiO₄", "B3LYP-D4_lengths_Å": [2.398], "ωB97M-V_bond_orders": [0.5]}, {"donor": "H₂O", "B3LYP-D4_lengths_Å": [2.637, 2.647, 2.649, 2.65, 2.659, 2.671, 2.686], "ωB97M-V_bond_orders": [0.26, 0.24, 0.25, 0.25, 0.24, 0.24, 0.23]}], "ωB97M-V_charges_e": {"La": 1.73, "H₃SiO₄": -0.59, "H₂O, on average": 0.12}, "the_ligands'_movable_protons_are_on": {"O": 3}, "most_positive_proton": {"on": "O", "ωB97M-V_charge_e": 0.427, "B3LYP-D4_bond_length_Å": 0.97}, "ωB97M-V_levels_eV": {"highest filled": -10.718, "lowest empty": 0.246}, "ωB97M-V_dipole_D": 18.35, "ωB97M-V_SMD_solvation_energy_kJ_per_mol": -955.4, "B3LYP-D4_zero_point_energy_kJ_per_mol": 557.4, "symmetry_number": 1, "searched": {"relaxations by the learned potential": 1320, "constitutions ranked by DFT": 109, "forms that DFT began to relax": 23}, "other_forms": [{"form": "[La(H₃SiO₄)(H₂O)₈]²⁺", "spin": "singlet", "shape": "capped square antiprismatic", "donors": {"O of H₃SiO₄": 1, "H₂O": 8}, "the_ligands'_movable_protons_are_on": {"O": 3}, "free_energy_above_it_with_no_outer_waters_kJ_per_mol": {"ωB97M-V": 11.7, "PBE0-D3(BJ)": 11.5, "r²SCAN-D4": 6.1, "LC-ωPBE-D3(BJ)": 15.0}}, {"form": "[La(H₃SiO₄)(H₂O)₅]²⁺", "spin": "singlet", "shape": "octahedral", "donors": {"O of H₃SiO₄": 1, "H₂O": 5}, "the_ligands'_movable_protons_are_on": {"O": 3}, "free_energy_above_it_with_no_outer_waters_kJ_per_mol": {"ωB97M-V": 13.9, "PBE0-D3(BJ)": 9.2, "r²SCAN-D4": 15.5, "LC-ωPBE-D3(BJ)": 6.9}}], "B3LYP-D4_harmonic_wavenumbers_cm⁻¹": "18 29 38 46 50 52 64 71 75 83 87 90 92 101 105 107 114 128 139 156 166 190 195 206 211 214 214 216 220 231 242 243 246 248 262 263 275 280 306 313 350 357 358 360 365 381 386 391 410 443 474 670 730 771 791 810 866 892 904 1035 1561 1562 1564 1570 1573 1596 1600 3462 3517 3760 3760 3760 3761 3763 3805 3806 3811 3812 3814 3838 3839 3840 3841 3843", "B3LYP-D4_atoms_Å": "La 0.000 0.000 0.000; O 1.099 0.870 1.946; Si 2.179 0.373 2.988; O 1.568 -1.000 3.703; O 3.603 -0.132 2.288; O 2.653 1.475 4.120; O 0.937 0.903 -2.319; O -2.196 -0.030 1.461; O -2.079 0.362 -1.662; O 2.507 -0.901 -0.205; O -0.046 -2.143 -1.553; O -0.570 2.587 -0.040; O 0.093 -2.091 1.625; H 0.528 -2.875 1.256; H -2.805 -0.276 -1.581; H 1.332 1.789 -2.298; H 0.792 -2.625 -1.631; H -2.415 -0.872 1.890; H 2.977 -0.564 -0.983; H -0.838 2.999 -0.877; H 2.131 -1.498 4.315; H 1.975 2.050 4.505; H 4.308 0.522 2.168; H -0.349 -2.011 -2.466; H 0.085 3.189 0.346; H 0.595 -1.873 2.445; H 3.062 -0.657 0.567; H -1.844 0.359 -2.603; H -3.028 0.289 1.078; H 1.600 0.342 -2.751", "forms_compared_with_outer_waters": {"about": "Each is from its own search, and as DFT left it. Their free energies are by ωB97M-V and the learned potential's vibrations, and are unsure by about 10 kJ/mol. ", "forms": [{"form": "[La(H₃SiO₄)(H₂O)₇]²⁺", "spin": "singlet", "shape": "square antiprismatic", "donors": {"O of H₃SiO₄": 1, "H₂O": 7}, "the_ligands'_movable_protons_are_on": {"O": 3}, "free_energy_kJ_per_mol": 0}, {"form": "[La(H₃SiO₄)(H₂O)₈]²⁺", "spin": "singlet", "shape": "tricapped trigonal prismatic", "donors": {"O of H₃SiO₄": 1, "H₂O": 8}, "the_ligands'_movable_protons_are_on": {"O": 3}, "free_energy_kJ_per_mol": 11}]}, "its_clusters_with_outer_waters": [{"hydrogen_bonds_given_to_the_outer_waters": 13, "hydrogen_bonds_taken_from_them": 6, "ωB97M-V_charge_on_them_e": 0.47, "B3LYP-D4_bonds_to_the_centre_Å": {"O of H₃SiO₄": [2.449], "H₂O": [2.559, 2.63, 2.631, 2.696, 2.698, 2.726, 2.735]}, "ωB97M-V_chemical_potential_less_that_with_no_outer_waters_kJ_per_mol": -6.7}], "the_first_cluster's_B3LYP-D4_atoms_Å": "La 0.000 0.000 0.000; O 1.272 0.788 1.939; Si 2.403 0.187 2.896; O 1.868 -1.226 3.538; O 3.778 -0.181 2.018; O 2.825 1.185 4.135; O 1.288 1.198 -2.043; O -2.059 0.162 1.510; O -2.072 0.349 -1.750; O 2.464 -1.143 -0.233; O -0.216 -2.166 -1.476; O -0.499 2.581 -0.113; O 0.055 -2.108 1.684; H 0.514 -2.843 1.220; H -2.655 -0.424 -1.801; H 1.639 2.079 -1.840; H 0.336 -2.882 -1.101; H -2.396 -0.658 1.937; H 2.836 -1.006 -1.132; H -1.421 2.843 -0.319; H 2.501 -1.902 3.907; H 3.073 2.103 3.883; H 4.323 0.613 1.761; H 0.082 -2.068 -2.410; H -0.227 3.039 0.713; H 0.654 -1.875 2.436; H 3.106 -0.788 0.420; H -1.669 0.446 -2.649; H -2.764 0.852 1.574; H 2.044 0.658 -2.379; O -2.500 -2.319 2.628; H -1.575 -2.428 2.299; H -3.035 -2.923 2.092; O -0.568 0.709 -3.976; H -0.739 1.362 -4.672; H 0.133 1.091 -3.394; O 3.342 3.664 2.980; H 2.400 3.755 2.689; H 3.573 4.489 3.432; O 2.998 -0.725 -2.890; H 3.793 -0.659 -3.439; H 2.307 -1.176 -3.434; O 3.614 -3.060 4.419; H 4.219 -3.028 3.636; H 3.236 -3.952 4.417; O 0.714 -1.700 -4.032; H 0.569 -2.304 -4.776; H 0.210 -0.876 -4.235; O 5.149 -2.546 2.212; H 4.685 -1.685 2.079; H 4.924 -3.076 1.432; O -3.137 2.731 -0.947; H -2.899 1.866 -1.360; H -3.517 3.280 -1.649; O 5.057 2.127 1.445; H 4.491 2.785 1.913; H 5.004 2.367 0.507; O 1.570 -3.683 0.029; H 2.151 -2.889 -0.051; H 2.143 -4.463 0.059; O 0.728 3.338 2.222; H 0.148 3.465 2.988; H 0.912 2.345 2.184; O -3.912 2.162 1.601; H -4.827 1.849 1.657; H -3.789 2.444 0.663"}], "run_times": ["a search by a learned potential (OrbMol-v2, with a cheap continuum), with single points by B3LYP-D4 in C-PCM water in PySCF, 3 runs (3 to 31 atoms): 18 to 610 s each on 8 vCPUs (AMD EPYC).", "relaxation of the likeliest forms by B3LYP-D4 in C-PCM water, in PySCF, 5 runs (25 to 31 atoms): 251 to 1,680 s each on 8 vCPUs (AMD EPYC, Intel Xeon).", "a search by a learned potential (OrbMol-v2, with a cheap continuum), with single points and forces by B3LYP-D4 in C-PCM water in PySCF (31 atoms): 472 s on 8 vCPUs (AMD EPYC).", "a search by a learned potential (OrbMol-v2, with a cheap continuum and a closed-shell stand-in for the centre), with single points by B3LYP-D4 in C-PCM water in PySCF (28 atoms): 480 s on 8 vCPUs (AMD EPYC).", "a search by a learned potential (OrbMol-v2, with a cheap continuum and a closed-shell stand-in for the centre), with single points and forces by B3LYP-D4 in C-PCM water in PySCF (31 atoms): 455 s on 8 vCPUs (Intel Xeon).", "relaxation of the likeliest forms by B3LYP-D4 in C-PCM water, in PySCF, 2 runs (3 to 8 atoms): 17 to 177 s each on 4 vCPUs (AMD EPYC).", "vibrations by B3LYP-D4 in C-PCM water, in PySCF, 2 runs (3 to 8 atoms): 5 to 91 s each on 4 vCPUs (AMD EPYC).", "def2-TZVPD single points in PySCF, in four functionals in SMD water, and in ωB97M-V also in C-PCM and a vacuum, 9 runs (3 to 28 atoms): 11 to 887 s each on 4 vCPUs (AMD EPYC, Intel Xeon).", "def2-TZVPD single points in PySCF, with no result as it ran out of memory, 2 runs: 41 to 49 s each on 4 vCPUs (AMD EPYC, Intel Xeon).", "def2-TZVPD single points in PySCF, in four functionals in SMD water, and in ωB97M-V also in C-PCM and a vacuum, 9 runs (27 to 33 atoms): 718 to 1,150 s each on 8 vCPUs (AMD EPYC, Intel Xeon).", "vibrations by B3LYP-D4 in C-PCM water, in PySCF, 6 runs (24 to 31 atoms): 797 to 1,512 s each on 16 vCPUs (AMD EPYC, Intel Xeon).", "a search of outer waters by a learned potential (OrbMol-v2, with a cheap continuum), 9 runs (44 to 69 atoms): 609 to 1,502 s each on 32 vCPUs (AMD EPYC, Intel Xeon).", "relaxation with outer waters by B3LYP-D4 in C-PCM water, in PySCF, 11 runs (44 to 64 atoms): 348 to 1,263 s each on 16 vCPUs (AMD EPYC, Intel Xeon).", "a search of outer waters by a learned potential (OrbMol-v2, with a cheap continuum), with a closed-shell stand-in for the centre, 6 runs (61 to 69 atoms): 1,634 to 3,139 s each on 32 vCPUs (AMD EPYC, Intel Xeon).", "def2-TZVPD single points in PySCF, in three functionals in SMD water, 6 runs (61 to 69 atoms): 777 to 1,523 s each on 32 vCPUs (AMD EPYC, Intel Xeon).", "vibrations with outer waters by B3LYP-D4 in C-PCM water, in PySCF, 13 runs (44 to 66 atoms): 1,371 to 4,229 s each on 32 vCPUs (AMD EPYC, Intel Xeon).", "def2-TZVPD single points in PySCF, in three functionals in SMD water, 3 runs (44 atoms): 546 to 598 s each on 16 vCPUs (AMD EPYC, Intel Xeon).", "a search by a learned potential (OrbMol-v2, with a cheap continuum), with single points by B3LYP-D4 in C-PCM water in PySCF (33 atoms): 499 s on 16 vCPUs (AMD EPYC).", "relaxation of the likeliest forms by B3LYP-D4 in C-PCM water, in PySCF, 5 runs (30 to 33 atoms): 349 to 1,769 s each on 16 vCPUs (AMD EPYC).", "a search by a learned potential (OrbMol-v2, with a cheap continuum), with single points and forces by B3LYP-D4 in C-PCM water in PySCF, 2 runs (33 to 36 atoms): 867 to 991 s each on 16 vCPUs (AMD EPYC).", "a search by a learned potential (OrbMol-v2, with a cheap continuum and a closed-shell stand-in for the centre), with single points by B3LYP-D4 in C-PCM water in PySCF (33 atoms): 773 s on 16 vCPUs (AMD EPYC).", "a search by a learned potential (OrbMol-v2, with a cheap continuum and a closed-shell stand-in for the centre), with single points and forces by B3LYP-D4 in C-PCM water in PySCF, 2 runs (33 atoms): 532 to 1,107 s each on 16 vCPUs (AMD EPYC, Intel Xeon).", "vibrations by B3LYP-D4 in C-PCM water, in PySCF (33 atoms): 1,654 s on 32 vCPUs (AMD EPYC).", "relaxation with outer waters by B3LYP-D4 in C-PCM water, in PySCF, 4 runs (66 to 69 atoms): 874 to 1,043 s each on 32 vCPUs (AMD EPYC)."]}